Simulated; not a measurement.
{"formula": "PrGdOs2P2O2", "space_group": "P4mm", "property": "band gap", "method": {"name": "HSE06, without phonons or spin–orbit coupling", "program": "our DFT code", "known_error": "In our tests HSE06 left no gap in two magnets that are measured to have one of about 1 eV or more."}, "notes": ["The calculation keeps the crystal's symmetry, so it could miss a gap that needs orbitals or charges to order, or atoms to pair.", "The remaining notes are on the crystal's structure and ground state.", "Pr is calculated as trivalent, with its 4f electrons held in the core, so their moment and levels are left out. Its PAW file is pslibrary's, regenerated with an added f projector that was set by agreement with VASP.", "The ground state's values with spin–orbit coupling are our DFT code's without it, plus the changes that VASP finds in r²SCAN, since our DFT code can't add it with our PAW files that hold 4f electrons in the core.", "r²SCAN can choose the wrong magnetic order in a metal."], "caution": "The crystal's structure or ground state is in some doubt; see the notes after the results.", "values": {"band_gap_eV": 0.0}, "structure": {"cell": {"a": 4.02, "c": 8.216}, "sites": [["Pr", "1a", 0, 0, 0], ["Gd", "1b", 0.5, 0.5, 0.2814], ["Os", "2c", 0.5, 0, 0.6391], ["P", "1a", 0, 0, 0.4948], ["P", "1b", 0.5, 0.5, 0.7851], ["O", "2c", 0.5, 0, 0.1508]], "relaxed_in": "r²SCAN", "starting_structure": "a calculated one from the Open Quantum Materials Database"}, "ground_state": {"method": "r²SCAN", "program": "our DFT code", "energy_above_hull_meV_per_atom": 1, "band_gap_eV": 0.0, "band_gap_with_spin_orbit_eV": 0.0, "magnetic_order_without_the_4f_moments_of_Pr": "antiferromagnetic", "kind_of_order_is_decided_in_this_method": false}, "notes_on_the_results": {"notes": ["The valence and conduction bands overlap, by at least 0.18 eV.", "The remaining notes are on the crystal's structure and ground state.", "The magnetic order is undecided, since the lowest states are too close to rank with confidence.", "The ground state's bands, in r²SCAN, touch or overlap only slightly, and that functional can close a real gap."]}, "run_times": {"this_property": ["Our DFT code, HSE06 single point with band energies (16 atoms, 64 k-points, bands at 9 k-points, spin-polarised): 11 min on 16 vCPUs (Intel Xeon).", "Our DFT code, HSE06 single point with band energies (16 atoms, 64 k-points, bands at 9 k-points, spin-polarised): 7.8 min on 32 vCPUs (Intel Xeon).", "Our DFT code, PBEsol+U single point, 2 runs (16 atoms, 8 k-points, spin-polarised): 16 to 17 s each on 4 vCPUs (Intel Xeon).", "Our DFT code, PBEsol+U search for the lowest filling of the orbitals (16 atoms, 8 k-points, spin-polarised, light settings): 17 s on 4 vCPUs (Intel Xeon).", "Together these used 7.2 vCPU-hours."]}}